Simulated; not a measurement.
{"formula": "Ag5F7", "space_group": "P-1", "property": "band gap", "method": {"name": "HSE06, without phonons or spin–orbit coupling", "program": "dft", "known_error": "We have no test on such magnets, and in our tests on 44 magnetic insulators of 3d metals HSE06 missed the measured gap by 0.7 eV on average."}, "notes": ["Whether the gap is direct is judged in the zone of the magnetic cell, which is twice as large as the crystal's primitive cell and folds its bands.", "The remaining notes are on the crystal's structure and ground state.", "r²SCAN can choose the wrong magnetic order, or give one to a crystal that really has none."], "structure": {"cell": {"a": 3.348, "b": 5.68, "c": 9.579, "alpha": 104.77, "beta": 92.27, "gamma": 100.23}, "sites": [["Ag", "1a", 0, 0, 0], ["Ag", "2i", 0.14, 0.2248, 0.417], ["Ag", "2i", 0.3426, 0.5983, 0.1935], ["F", "1f", 0.5, 0, 0.5], ["F", "2i", -0.0376, 0.9387, 0.2097], ["F", "2i", 0.209, 0.4997, 0.6362], ["F", "2i", 0.2943, 0.6917, 0.9497]], "relaxed_in": "r²SCAN", "starting_structure": "a calculated one from the Alexandria database"}, "values": {"band_gap_eV": 0.78, "gap_type": "indirect, but nearly direct", "least_direct_gap_eV": 0.8, "sizes_of_the_largest_moments_within_atomic_spheres_μB": {"Ag": 0.57, "F": 0.15}}, "ground_state": {"method": "r²SCAN", "program": "dft", "energy_above_hull_meV_per_atom": 2, "band_gap_eV": 0.28, "magnetic_order": "antiferromagnetic"}, "run_times": {"this_property": ["HSE06 single point with band energies, 2 runs (24 atoms, 24 k-points, spin-polarised): 97 s (bands at 8 k-points) and 1.7 min (bands at 7 k-points) on 16 vCPUs (AMD EPYC).", "PBEsol+U single point, 2 runs (24 atoms, 12 k-points, spin-polarised): 10 to 11 s each on 4 vCPUs (AMD EPYC).", "PBEsol+U search for the lowest filling of the orbitals (24 atoms, 12 k-points, spin-polarised, light settings): 32 s on 4 vCPUs (AMD EPYC).", "HSE06 single point with band energies (24 atoms, 24 k-points, bands at 8 k-points, spin-polarised): 9.6 min on 16 vCPUs (AMD EPYC).", "Together these used 3.5 vCPU-hours."]}}